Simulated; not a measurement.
{"formula": "Zr5Al3", "space_group": "I4/mcm", "property": "phonon-limited electrical resistivity", "method": {"name": "An attempt at harmonic phonons and their coupling to each spin's electrons by linear response in PBEsol, without spin–orbit coupling", "program": "dft", "known_error": "It leaves out magnons and disorder of the spins, and in our tests it gave 0.24 to 0.79 times the measured resistivities of seven magnets that are ordered at 300 K, and Fe's current a polarisation of 21%, against 77% measured in a film (arXiv:2412.20531)."}, "notes": ["It's in PBEsol since we don't run r²SCAN's linear response on magnets.", "The remaining notes are on the crystal's structure and ground state.", "r²SCAN can give a metal moments that are too large, or that the real one lacks, and can choose the wrong order."], "caution": "Some of these results are doubtful; see the notes after them.", "structure": {"cell": {"a": 11.117, "c": 5.369}, "sites": [["Zr", "4b", 0, 0.5, 0.25], ["Zr", "16k", 0.0783, 0.2193, 0], ["Al", "4a", 0, 0, 0.25], ["Al", "8h", 0.1636, 0.6636, 0]], "relaxed_in": "r²SCAN", "starting_structure": "a calculated one from the Materials Project"}, "values": {"resistivity_300K_microohm_cm": null}, "ground_state": {"method": "r²SCAN", "program": "dft", "energy_above_hull_meV_per_atom": 23, "magnetic_order": "ferromagnetic", "kind_of_order_is_decided_in_this_method": false}, "notes_on_the_results": {"notes": ["No value is given. PBEsol loses or turns 88% of its moments, so the response would be of another state than the ground state's. Either state may be the real one.", "Its moments change by 100% with the smearing and k-points of the linear response, so they are too fragile for it.", "The run wasn't on the structure given, but on the one to which it relaxes again in PBEsol.", "The remaining notes are on the crystal's structure and ground state.", "Learned potentials relaxed some other structures of this formula and put them higher, and DFT didn't calculate them, so one may still be lower.", "The magnetic order is undecided, since the lowest states are too close to rank with confidence."]}, "run_times": {"this_property": ["PBEsol single point (16 atoms, 24 k-points, spin-polarised): 8 s on 4 vCPUs (Intel Xeon 6975P-C).", "PBEsol single point (16 atoms, 320 k-points, spin-polarised): 35 s on 16 vCPUs (Intel Xeon).", "PBEsol relaxation (16 atoms, 160 k-points, spin-polarised, 5 steps): 19 s on 16 vCPUs (Intel Xeon).", "PBEsol DFPT electron–phonon coupling with its ground state and Boltzmann resistivity, out of memory (16 atoms, 6×6×6 k-mesh, 3×3×3 q-mesh, spin-polarised): 2.7 h on 60 vCPUs (Intel Xeon).", "Together these used 161 vCPU-hours."]}}